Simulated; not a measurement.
{"formula": "WO3", "space_group": "Cmcm", "property": "Seebeck coefficient against doping and temperature", "of": {"carriers": "electrons"}, "method": {"name": "Boltzmann equation at a constant relaxation time, on HSE06's bands with spin–orbit coupling, as our own script fitted them to its levels and r²SCAN's", "program": "The DFT code and BoltzTraP2 26.3.1", "known_error": "In our only tests with gaps over 1 eV in r²SCAN, on three oxides and TiCoSb, whose gaps reach 2.2 eV, it fell short of all 14 measured coefficients, typically by a third."}, "notes": ["BoltzTraP2 interpolated the bands from 525 k-points that symmetry leaves distinct, and misses further points near the edges by about 1 meV.", "Each mass is that of one parabolic band with as many electrons and the same conductivity or Seebeck coefficient.", "The values without an axis are for grains of all orientations side by side.", "While one sign of carrier conducts, the coefficient depends on how the relaxation time changes with energy, and not on its length. The second set of values has scattering in proportion to the density of states, which in doped crystals missed measurements by more, nearly always falling short, and sometimes had the wrong sign.", "Doping only moves the Fermi level in the static crystal's bands, which is crude at 10²¹ per cm³. Phonon drag and polarons are left out, and whether the crystal can be so doped or so heated isn't calculated.", "The remaining notes are on the crystal's structure and ground state.", "The gap in r²SCAN is typically 20 to 30% too narrow, by our tests.", "With spin–orbit coupling a gap in r²SCAN is usually too narrow, so it needn't be nearer the real one than the gap without."], "values": {"net_doping_per_cm3": [1e+18, 1e+19, 1e+20, 1e+21], "seebeck_coefficient_microvolt_per_K": {"300 K": [-418, -234, -129, -42], "600 K": [-584, -391, -224, -79], "900 K": [-664, -467, -279, -108]}, "seebeck_coefficient_with_scattering_by_density_of_states_microvolt_per_K": {"300 K": [-339, -154, -27, -35], "600 K": [-454, -261, -107, -64], "900 K": [-543, -348, -177, -85]}, "seebeck_coefficient_by_axis_microvolt_per_K": {"a": {"300 K": [-410, -226, -130, -42], "600 K": [-583, -390, -227, -80], "900 K": [-666, -469, -282, -110]}, "b": {"300 K": [-413, -229, -134, -43], "600 K": [-588, -395, -231, -81], "900 K": [-670, -473, -285, -111]}, "c": {"300 K": [-422, -237, -128, -41], "600 K": [-583, -390, -222, -78], "900 K": [-662, -465, -276, -106]}}, "conductivity_over_relaxation_time_1e18_per_ohm_m_s": {"300 K": [0.064, 0.63, 5.8, 56], "600 K": [0.059, 0.59, 5.8, 56], "900 K": [0.057, 0.57, 5.7, 55]}, "conductivity_over_relaxation_time_by_axis_1e18_per_ohm_m_s": {"a": {"300 K": [0.037, 0.36, 3.1, 32], "600 K": [0.033, 0.33, 3.2, 32], "900 K": [0.032, 0.32, 3.2, 31]}, "b": {"300 K": [0.036, 0.35, 3.1, 33], "600 K": [0.033, 0.33, 3.2, 33], "900 K": [0.032, 0.32, 3.2, 32]}, "c": {"300 K": [0.12, 1.2, 11, 100], "600 K": [0.11, 1.1, 11, 100], "900 K": [0.11, 1.1, 11, 100]}}, "fermi_level_above_the_conduction_band_bottom_eV": {"300 K": [-0.06, 0.01, 0.12, 0.32], "600 K": [-0.19, -0.06, 0.08, 0.31], "900 K": [-0.35, -0.17, 0.02, 0.3]}, "conductivity_mass_in_electron_masses": {"300 K": [0.44, 0.45, 0.49, 0.5], "600 K": [0.48, 0.48, 0.49, 0.51], "900 K": [0.49, 0.49, 0.5, 0.52]}, "seebeck_mass_in_electron_masses": {"300 K": [0.56, 0.59, 1.1, 1.4], "600 K": [1.0, 1.0, 1.3, 1.4], "900 K": [1.3, 1.3, 1.3, 1.3]}, "highest_power_factor_over_relaxation_time_1e10_W_per_m_K2_s": {"300 K": 17, "600 K": 44, "900 K": 70}, "doping_at_that_power_factor_per_cm3": {"300 K": 3e+20, "600 K": 4e+20, "900 K": 6e+20}, "seebeck_coefficient_at_that_power_factor_microvolt_per_K": {"300 K": -95, "600 K": -134, "900 K": -150}, "with_a_coefficient_of_at_least_100_microvolt_per_K": {"highest_power_factor_over_relaxation_time_1e10_W_per_m_K2_s": {"300 K": 17}, "doping_at_that_power_factor_per_cm3": {"300 K": 3e+20}, "seebeck_coefficient_at_that_power_factor_microvolt_per_K": {"300 K": -102}}, "gap_of_these_bands_eV": 2.65}, "structure": {"cell": {"a": 5.469, "b": 5.505, "c": 7.431}, "sites": [["W", "4c", 0, 0.0637, 0.25], ["O", "4a", 0, 0, 0], ["O", "8g", 0.2526, 0.7699, 0.25]], "relaxed_in": "r²SCAN", "starting_structure": "a calculated one from the Materials Project"}, "ground_state": {"method": "r²SCAN", "program": "dft", "energy_above_hull_meV_per_atom": 0, "magnetic_order": "none"}, "notes_on_the_results": {"notes": ["The bands are r²SCAN's, corrected by a fit to HSE06's own levels at 51 k-points. Near the edges the fit misses a point that is left out of it by about 2 meV, on average.", "The bands have a gap of 2.65 eV, against a gap of 1.76 eV in r²SCAN with spin–orbit coupling.", "Within 0.3 eV of their bottom, the conduction bands have minima at Γ (one valley).", "The highest power factor is sought among the dopings of 10¹⁷ to 10²¹ per cm³ that give the coefficient the carriers' own sign, and leave the Fermi level within 0.5 eV of the gap. At 300 K its coefficient is under 100 μV/K in size, so the carriers' own conduction of heat would leave a poor thermoelectric."]}, "run_times": {"this_property": ["r²SCAN+SOC single point with band energies, 5 runs (8 atoms, 72 k-points): from 9 s (bands at 37 k-points) to 14 s (bands at 146 k-points) on 16 vCPUs (AMD EPYC), summing to 58 s.", "r²SCAN+SOC single point with band energies (8 atoms, 72 k-points, bands at 18 k-points): 12 s on 4 vCPUs (AMD EPYC).", "Gaussian-process model of a hybrid's correction to the bands, 3 runs: 2 s each on 4 vCPUs (AMD EPYC), summing to 6 s.", "HSE06+SOC single point with band energies, 2 runs (8 atoms, 75 k-points, light settings): 38 s (bands at 18 k-points) and 46 s (bands at 15 k-points) on 16 vCPUs (AMD EPYC).", "BoltzTraP2, band interpolation and Boltzmann transport (8 atoms, 9 bands, 525 irreducible k-points): 10 s on 4 vCPUs (AMD EPYC).", "BoltzTraP2, band interpolation and search for valleys (8 atoms, 9 bands, 525 irreducible k-points): 5 s on 4 vCPUs (AMD EPYC).", "Together these used 40 vCPU-minutes."]}}